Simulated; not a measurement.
{"formula": "CuAu2PS4", "space_group": "P1", "property": "elastic stiffness", "method": {"name": "r²SCAN, from the stresses under strains of about 1% with the atoms relaxed, at 0 K", "program": "dft", "known_error": "In our tests of r²SCAN on semiconductors and insulators without moments, the bulk modulus was typically 6% from the measured one (167 crystals), and the shear modulus 4%, mostly too high (57)."}, "notes": ["The constants are the independent ones, in Voigt's notation, with x along a and y in the plane of a and b.", "The first three moduli are a polycrystal's, as Hill's means of Reuss's and Voigt's bounds, and they give the sound speeds and the Debye temperature. The hydrostatic bulk modulus is a single crystal's, in the limit of zero pressure. The minimum conductivity is Cahill's estimate of what vibrations alone would carry in the same solid fully disordered, at high temperature, and isn't the crystal's.", "An elastically stable crystal can still have unstable vibrations.", "The values leave out spin–orbit coupling.", "The remaining notes are on the crystal's structure and ground state.", "r²SCAN puts Cu's and Ag's filled d levels too high, so such a compound's gap is typically 0.6 to 1.1 eV too narrow, and can close.", "With spin–orbit coupling a gap in r²SCAN is usually too narrow, so it needn't be nearer the real one than the gap without."], "values": {"bulk_modulus_GPa": 30.8, "shear_modulus_GPa": 18.7, "young_modulus_GPa": 46.6, "poisson_ratio": 0.25, "elastically_stable": true, "elastic_constants_GPa": {"C11": 51.6, "C12": 16.2, "C13": 27.0, "C22": 64.4, "C23": 22.2, "C33": 45.3, "C44": 27.2, "C55": 24.4, "C66": 18.0, "C14": 2.2, "C15": 4.4, "C16": 7.5, "C24": 10.5, "C25": -1.3, "C26": 4.3, "C34": 4.8, "C35": 0.4, "C36": 6.5, "C45": 3.4, "C46": 1.5, "C56": 3.5}, "density_g_per_cm3": 6.26, "hydrostatic_bulk_modulus_GPa": 29.2, "bulk_modulus_bounds_GPa": [29.2, 32.5], "shear_modulus_bounds_GPa": [17.0, 20.3], "universal_anisotropy_index": 1.1, "bulk_over_shear_modulus": 1.65, "young_moduli_along_x_y_z_GPa": [33.9, 50.3, 27.5], "linear_compressibilities_along_x_y_z_per_TPa": [11.5, 10.1, 12.6], "longitudinal_sound_speed_km_per_s": 2.98, "transverse_sound_speed_km_per_s": 1.73, "mean_sound_speed_km_per_s": 1.92, "debye_temperature_K": 209, "minimum_lattice_thermal_conductivity_W_per_m_K": 0.48}, "structure": {"cell": {"a": 5.914, "b": 5.968, "c": 6.129, "alpha": 118.1, "beta": 116.71, "gamma": 90.58}, "sites": [["Cu", "1a", 0, 0, 0], ["Au", "1a", 0.4802, 0.6387, 0.9466], ["Au", "1a", 0.4966, 0.7229, 0.4809], ["P", "1a", 0.7648, 0.2374, 0.4895], ["S", "1a", 0.0365, 0.5904, 0.6863], ["S", "1a", 0.4127, 0.2654, 0.2027], ["S", "1a", 0.697, 0.1824, 0.7728], ["S", "1a", 0.9074, 0.936, 0.291]], "relaxed_in": "r²SCAN", "starting_structure": "a calculated one from the Alexandria database"}, "ground_state": {"method": "r²SCAN", "program": "dft", "energy_above_hull_meV_per_atom": 57, "magnetic_order": "none"}, "run_times": {"this_property": ["r²SCAN relaxation in a fixed cell for the elastic constants, 13 runs (8 atoms, 5×5×5 k-mesh): from 8 s (2 steps) to 16 s (6 steps) on 16 vCPUs (AMD EPYC), summing to 2.4 min."]}}